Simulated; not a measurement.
{"material": "amorphous SiO₂/largely crystalline HfO₂ with an oxide layer of 75% Te and 25% Dy", "family": "dipole layers between amorphous silica and largely crystalline hafnia", "design": {"dopant": "Te", "codopant": "Dy", "share": 25}, "added_cations_1e14_per_cm2": {"Dy": 1.81, "Te": 5.44}, "method": "Learned potentials made this structure. NEP89 quenched the two films, and PET-MAD relaxed them, and then, with every mass set to 25 u, melted the middle of the stack at 5000 K, held it at 3200 K for 4.5 ps, cooled it to 1400 K in 9 ps and then to 100 K, and relaxed it. r²SCAN in our DFT code at 500 eV (PAW, Γ point, dipole correction) then relaxed it for up to 12 steps, towards 0.12 eV/Å. Atoms tagged 0 stayed where the potentials put them, and those tagged 2 moved as one body. The undoped stacks' and crystalline oxides' values were calculated beforehand in our DFT code, with the same PAW files. A threshold shift is the vacuum step of a blank, which is the same stack with a layer of HfO₂, less this stack's. The learned potential is poor for open 4f shells, so it melted Y in place of Dy, and only the DFT relaxation tells the two apart. There Dy is trivalent, with its 4f electrons held in the core, so their levels are left out of the gap.", "check_against_measurements": "This method missed its check: for six elements, differences between mean shifts were 0.32 V off, where 0.25 was allowed and predicting no change gives 0.44. That supports a large change's direction, and not its size. The other quantities are unchecked. Measured with Dy alone, in other stacks: about −0.25 V from a 1 nm cap, of which an unknown share reached the interface (Van Elshocht et al., Journal of Vacuum Science and Technology B 27, 209, 2009). No measured shift was compared for Te.", "limits": "There is no silicon channel, gate metal or fixed charge, and the layer was put at the interface by hand. The potentials have no explicit long-range electrostatics. PET-MAD's energies favour large dipoles more than r²SCAN's do, so it probably exaggerates differences between layers. The slab's free faces can set its gap. The melt's height is fixed by an assumed volume for each oxide, which the added thickness mostly repeats.", "note": "This is one small glass. Its step scatters from glass to glass by 0.6 to 1.2 V, depending on the layer, so only the mean of many is a prediction. A state's shares are as our DFT code divides it among the atoms, and another division would give other shares.", "caution": "Some of these results are doubtful; see the notes after them.", "zero_of_the_shifts": "The blank only adds HfO₂ to HfO₂, which should shift nothing, yet its vacuum step lies 0.26 ± 0.05 V from that of the stack with no layer, for an unknown cause. So the zero of these shifts is unsure by about that much, and those from the blank were mostly more negative than the measured ones.", "threshold_shift_of_all_cells_V": {"mean": -0.775, "standard_error": 0.076, "cells": 127, "mean_from_the_stack_with_no_layer": -0.503}, "r2SCAN": {"vacuum_step_hafnia_less_silica_eV": -1.213, "slab_gap_eV": 2.641, "highest_filled_state_shares": {"Si": 0.02, "O": 0.95, "Hf": 0.0, "Te": 0.01, "Dy": 0.02}, "lowest_empty_state_shares": {"Si": 0.0, "O": 0.43, "Hf": 0.02, "Te": 0.54, "Dy": 0.01}, "threshold_shift_V": -0.183, "largest_force_left_eV_per_angstrom": 0.106, "dopants": {"Dy": {"effective_coordination_number": 5.74, "oxygen_bond_angstrom": 2.279, "share_of_its_oxygens_on_Si": 0.4, "share_of_its_oxygens_on_Hf": 0.1}, "Te": {"effective_coordination_number": 3.17, "oxygen_bond_angstrom": 1.911, "share_of_its_oxygens_on_Si": 0.06, "share_of_its_oxygens_on_Hf": 0.59}}, "Si_O_Si_bridges": 47, "oxygens_on_one_Si": 3, "O_O_bonds": 0}, "structure_from_the_learned_potentials": {"cell_angstrom": [10.5, 10.5, 30.0], "elements": "Si O O Si O O O O O O O O O O Si O O O O Si O Si O Si O O O Si O O Si O Si Si O O O O O Si O O Si Si Si Si Si O O O O O O Si Si O O O Si Si Si Si O O O O O O Si Si O O O O Hf O O Hf Hf O O Hf O O O O O Hf Hf O O Hf Hf O O Hf O O O O O Hf O O O Hf Hf Hf O O Hf O O O Hf O O O O O O O O Hf O Hf Hf Hf Hf O O O O O O O O Hf Hf Hf Hf O O O O Te O O O Dy O O O O O O O Te O O O Te O Te Te Te Dy", "tags": "10011111001101001000000010101101100110010001010000011001001111001111100122122122222111111222112121112121222112121222112211221121211122121222111111111111111111111111111", "positions_angstrom": [[5.242, 5.226, 9.924], [6.033, 1.217, 6.379], [3.886, 8.082, 8.695], [3.156, 4.631, 11.833], [1.319, 1.078, 12.056], [1.693, 7.685, 12.771], [10.28, 0.586, 9.784], [6.288, 4.095, 10.347], [4.447, 2.524, 8.106], [1.002, 2.716, 5.342], [3.209, 3.052, 12.402], [7.503, 2.089, 11.061], [8.086, 0.843, 8.065], [10.167, 6.599, 11.55], [3.244, 1.565, 8.635], [6.092, 9.52, 7.911], [1.65, 5.099, 11.78], [9.304, 9.105, 8.114], [6.905, 5.936, 6.108], [1.547, 9.244, 5.946], [5.449, 5.414, 8.358], [9.769, 4.477, 8.575], [0.288, 3.91, 7.475], [2.596, 6.413, 6.069], [6.525, 0.025, 12.438], [10.462, 9.365, 5.667], [8.028, 10.052, 10.34], [6.982, 0.121, 7.081], [9.705, 7.006, 14.322], [3.775, 4.663, 10.322], [2.14, 1.703, 5.957], [8.583, 4.665, 11.37], [5.273, 6.775, 12.368], [4.805, 9.402, 8.882], [7.857, 9.764, 6.013], [8.658, 3.375, 9.113], [1.59, 7.77, 9.926], [8.753, 5.523, 7.885], [1.642, 5.239, 5.471], [2.864, 1.608, 11.747], [5.622, 3.816, 6.206], [9.032, 7.354, 6.05], [8.516, 5.862, 6.321], [7.771, 0.609, 11.551], [4.952, 2.414, 6.555], [0.066, 0.288, 11.375], [9.152, 8.893, 6.479], [4.192, 6.049, 6.05], [2.104, 0.169, 5.405], [2.278, 7.878, 5.364], [9.487, 4.816, 5.46], [2.856, 1.823, 10.154], [0.128, 9.193, 11.528], [5.515, 5.344, 6.722], [2.284, 7.912, 8.446], [5.257, 9.618, 10.392], [2.138, 6.531, 7.624], [2.01, 1.713, 7.593], [8.97, 10.4, 9.049], [0.817, 7.717, 11.358], [10.485, 4.932, 11.504], [7.795, 3.578, 10.468], [3.814, 0.082, 8.473], [1.738, 9.137, 7.55], [0.179, 4.739, 9.866], [9.263, 0.74, 12.304], [5.488, 6.611, 10.743], [3.893, 0.43, 12.238], [5.081, 9.83, 11.965], [0.465, 4.179, 5.885], [3.65, 2.209, 5.608], [4.834, 8.379, 12.639], [7.314, 10.107, 24.591], [2.066, 3.096, 24.609], [8.319, 7.673, 20.784], [2.066, 10.1, 24.596], [4.509, 6.593, 24.658], [8.528, 9.707, 18.422], [5.938, 3.096, 23.117], [9.753, 3.1, 24.655], [7.313, 3.103, 24.585], [0.693, 10.101, 23.125], [9.755, 6.603, 24.648], [6.666, 4.791, 18.553], [0.923, 10.315, 21.001], [4.728, 9.348, 18.241], [3.341, 9.572, 20.55], [10.214, 1.728, 19.936], [7.212, 4.604, 20.426], [2.066, 6.603, 24.607], [4.509, 3.091, 24.652], [0.695, 3.102, 23.134], [0.29, 4.924, 19.89], [9.263, 4.194, 15.503], [10.078, 4.851, 22.839], [5.05, 0.707, 17.74], [2.102, 8.348, 22.645], [7.199, 8.414, 19.354], [7.22, 2.846, 16.77], [6.006, 10.059, 21.06], [7.35, 8.35, 22.64], [5.12, 8.574, 19.999], [10.077, 8.352, 22.833], [1.726, 8.59, 18.394], [2.105, 4.853, 22.652], [8.608, 8.351, 24.222], [3.358, 1.343, 24.23], [2.963, 0.978, 20.678], [0.58, 3.168, 21.059], [7.352, 4.858, 22.636], [6.886, 1.359, 20.407], [4.509, 10.093, 24.655], [0.833, 6.624, 21.006], [9.755, 10.101, 24.648], [8.605, 1.351, 24.219], [7.349, 1.352, 22.633], [9.776, 8.504, 19.745], [6.282, 6.639, 20.936], [10.077, 1.354, 22.835], [4.822, 1.344, 22.834], [6.982, 0.73, 18.47], [1.982, 4.375, 16.383], [4.827, 4.847, 22.842], [3.358, 8.343, 24.231], [5.979, 3.13, 21.055], [1.706, 2.666, 17.305], [8.605, 4.851, 24.222], [1.497, 8.439, 20.394], [5.94, 10.097, 23.122], [10.268, 0.428, 18.24], [3.546, 7.127, 20.249], [7.356, 9.21, 16.791], [2.102, 1.356, 22.645], [4.826, 8.345, 22.84], [7.386, 3.09, 13.858], [7.315, 6.602, 24.601], [9.965, 8.926, 16.767], [0.696, 6.602, 23.13], [5.944, 6.597, 23.128], [3.361, 4.844, 24.235], [1.928, 6.132, 17.118], [8.393, 2.925, 20.168], [3.535, 1.823, 17.11], [8.891, 5.786, 20.349], [8.61, 0.625, 15.042], [8.119, 4.6, 17.056], [0.343, 6.01, 18.213], [8.681, 0.356, 20.243], [4.09, 5.657, 12.724], [8.368, 5.36, 13.598], [0.756, 1.727, 15.888], [1.835, 1.554, 19.224], [6.603, 6.476, 13.17], [5.838, 0.84, 15.69], [4.678, 1.392, 19.659], [6.786, 5.103, 15.674], [3.868, 6.142, 17.803], [6.116, 3.22, 15.209], [10.24, 4.032, 12.902], [1.792, 7.392, 15.557], [2.317, 4.624, 19.319], [0.608, 8.185, 14.326], [0.009, 3.264, 18.528], [1.002, 9.897, 17.166], [4.015, 5.412, 19.532], [7.146, 10.0, 15.12], [9.811, 2.394, 14.384]]}, "structure_after_r2SCAN": {"cell_angstrom": [10.5, 10.5, 30.0], "elements": "Si O O Si O O O O O O O O O O Si O O O O Si O Si O Si O O O Si O O Si O Si Si O O O O O Si O O Si Si Si Si Si O O O O O O Si Si O O O Si Si Si Si O O O O O O Si Si O O O O Hf O O Hf Hf O O Hf O O O O O Hf Hf O O Hf Hf O O Hf O O O O O Hf O O O Hf Hf Hf O O Hf O O O Hf O O O O O O O O Hf O Hf Hf Hf Hf O O O O O O O O Hf Hf Hf Hf O O O O Te O O O Dy O O O O O O O Te O O O Te O Te Te Te Dy", "tags": "10011111001101001000000010101101100110010001010000011001001111001111100122122122222111111222112121112121222112121222112211221121211122121222111111111111111111111111111", "positions_angstrom": [[5.358, 5.254, 9.935], [6.033, 1.217, 6.379], [3.886, 8.082, 8.695], [3.263, 4.65, 11.819], [1.294, 1.12, 12.052], [1.852, 7.819, 12.738], [10.244, 0.587, 9.814], [6.528, 4.279, 10.389], [4.447, 2.524, 8.106], [1.002, 2.716, 5.342], [3.148, 3.08, 12.416], [7.51, 2.125, 11.139], [8.086, 0.843, 8.065], [10.239, 6.663, 11.648], [3.244, 1.565, 8.635], [6.092, 9.52, 7.911], [1.82, 5.265, 11.575], [9.304, 9.105, 8.114], [6.905, 5.936, 6.108], [1.547, 9.244, 5.946], [5.449, 5.414, 8.358], [9.769, 4.477, 8.575], [0.288, 3.91, 7.475], [2.596, 6.413, 6.069], [6.495, 0.045, 12.441], [10.462, 9.365, 5.667], [7.967, 10.067, 10.312], [6.982, 0.121, 7.081], [9.946, 7.626, 14.363], [3.975, 4.542, 10.365], [2.14, 1.703, 5.957], [8.84, 4.584, 11.477], [5.359, 6.799, 12.355], [4.805, 9.402, 8.882], [7.857, 9.764, 6.013], [8.755, 3.343, 9.185], [1.584, 7.803, 9.917], [8.753, 5.523, 7.885], [1.642, 5.239, 5.471], [2.844, 1.624, 11.748], [5.622, 3.816, 6.206], [9.032, 7.354, 6.05], [8.516, 5.862, 6.321], [7.742, 0.602, 11.551], [4.952, 2.414, 6.555], [0.03, 0.313, 11.409], [9.152, 8.893, 6.479], [4.192, 6.049, 6.05], [2.104, 0.169, 5.405], [2.278, 7.878, 5.364], [9.487, 4.816, 5.46], [2.858, 1.828, 10.155], [0.169, 9.221, 11.562], [5.515, 5.344, 6.722], [2.284, 7.912, 8.446], [5.222, 9.633, 10.402], [2.138, 6.531, 7.624], [2.01, 1.713, 7.593], [8.954, 10.395, 9.054], [0.902, 7.775, 11.382], [10.638, 5.017, 11.468], [7.944, 3.589, 10.568], [3.814, 0.082, 8.473], [1.738, 9.137, 7.55], [0.202, 4.885, 9.815], [9.204, 0.644, 12.322], [5.488, 6.671, 10.719], [3.858, 0.431, 12.257], [5.071, 9.84, 11.979], [0.465, 4.179, 5.885], [3.65, 2.209, 5.608], [4.88, 8.381, 12.661], [8.142, 10.801, 24.714], [2.894, 3.79, 24.731], [9.177, 8.362, 20.912], [2.894, 10.794, 24.719], [5.338, 7.286, 24.78], [9.278, 10.402, 18.529], [6.767, 3.79, 23.24], [10.582, 3.793, 24.777], [8.142, 3.797, 24.707], [1.522, 10.795, 23.247], [10.583, 7.297, 24.771], [7.429, 5.576, 18.703], [1.75, 11.008, 21.109], [5.551, 10.008, 18.417], [4.151, 10.259, 20.675], [11.018, 2.421, 20.023], [8.042, 5.305, 20.556], [2.894, 7.297, 24.73], [5.338, 3.784, 24.775], [1.524, 3.796, 23.256], [1.161, 5.602, 20.046], [9.914, 5.04, 15.63], [10.907, 5.544, 22.962], [5.851, 1.37, 17.93], [2.93, 9.042, 22.768], [8.028, 9.102, 19.496], [7.992, 3.71, 16.942], [6.827, 10.755, 21.185], [8.179, 9.044, 22.762], [5.935, 9.243, 20.178], [10.905, 9.046, 22.956], [2.508, 9.367, 18.42], [2.933, 5.547, 22.774], [9.437, 9.045, 24.344], [4.186, 2.037, 24.353], [3.747, 1.66, 20.809], [1.389, 3.823, 21.186], [8.18, 5.552, 22.758], [7.696, 2.067, 20.539], [5.337, 10.787, 24.778], [1.66, 7.333, 21.132], [10.583, 10.795, 24.77], [9.433, 2.045, 24.342], [8.177, 2.045, 22.756], [10.599, 9.2, 19.866], [7.104, 7.333, 21.071], [10.906, 2.048, 22.958], [5.65, 2.038, 22.956], [7.784, 1.463, 18.581], [2.733, 5.09, 16.482], [5.656, 5.541, 22.965], [4.186, 9.036, 24.353], [6.791, 3.845, 21.175], [2.576, 3.4, 17.489], [9.434, 5.544, 24.345], [2.3, 9.133, 20.442], [6.768, 10.79, 23.245], [11.047, 1.094, 18.334], [4.322, 7.806, 20.301], [8.002, 9.975, 16.876], [2.93, 2.049, 22.768], [5.654, 9.038, 22.962], [8.0, 3.636, 14.129], [8.144, 7.296, 24.724], [10.604, 9.568, 16.933], [1.524, 7.295, 23.253], [6.773, 7.291, 23.25], [4.189, 5.538, 24.358], [2.673, 6.889, 17.082], [9.194, 3.62, 20.284], [4.42, 2.579, 17.247], [9.729, 6.473, 20.453], [9.5, 1.277, 15.317], [8.727, 5.568, 17.09], [1.315, 6.734, 18.407], [9.478, 1.047, 20.338], [4.197, 5.657, 12.734], [8.738, 5.832, 13.56], [1.592, 2.434, 16.131], [2.647, 2.218, 19.322], [6.74, 6.49, 13.079], [6.681, 1.663, 15.859], [5.486, 2.068, 19.807], [7.393, 5.852, 15.717], [4.557, 6.819, 17.856], [6.744, 3.848, 15.467], [10.595, 4.339, 12.999], [2.178, 8.007, 15.484], [3.192, 5.147, 19.549], [0.943, 8.667, 14.231], [0.838, 3.981, 18.669], [1.664, 10.56, 17.168], [4.796, 6.104, 19.574], [7.952, 10.799, 15.233], [10.493, 3.168, 14.801]]}, "notes_on_the_results": {"known_limit": "Where our DFT code holds a lanthanide's 4f shell in the core, it uses pslibrary's PAW files with an added f projector. That projector was set by agreement with VASP, so a repeat in VASP isn't wholly independent. "}, "run_times": ["melt and quench of 2 cells with the learned potential PET-MAD, 64 runs (167 atoms): 2,079 to 9,464 s each on 4 vCPUs (AMD EPYC, Intel Xeon).", "r²SCAN relaxation in our DFT code, 127 runs (167 atoms): 166 to 764 s each on 16 vCPUs (AMD EPYC, Intel Xeon).", "HSE06 single point in our DFT code, 4 runs (167 atoms): 463 to 773 s each on 16 vCPUs (AMD EPYC)."]}